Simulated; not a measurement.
{"formula": "Li2C5O5·2H2O", "space_group": "C2/c", "property": "dielectric response", "method": {"name": "r²SCAN perturbation theory for the field, and r²SCAN+rVV10 finite displacements for the vibrations, at 0 K", "program": "dft"}, "notes": ["Harmonic stretches of bonds to H lie several per cent above the real ones.", "Any group that turns in the real crystal, and would add to the static permittivity, is held here in one orientation.", "The indices and the reflectance, at normal incidence, hold well below the gap and above the vibrations, and the polarisability is by Clausius and Mossotti's relation. A single permittivity is a mean over directions, and the single index and the reflectance follow from the mean electronic permittivity. The principal indices are listed lowest first, and the birefringence is their spread.", "Tensors have x along a and y in the plane of a and b, and a Born tensor is that of the atom at its site's listed position, with a row for each direction of the field. An element's sites are numbered in the structure's order.", "The listed frequencies are harmonic, at Γ and transverse, with each degenerate set given once. Stability away from Γ wasn't calculated.", "The remaining notes are on the crystal's structure and ground state.", "The gap in r²SCAN+rVV10 is typically 20 to 30% too narrow, by our tests."], "structure": {"cell": {"a": 14.863, "b": 7.564, "c": 6.38, "beta": 105.79}, "sites": [["Li", "8f", 0.112, 0.0584, 0.3128], ["H", "8f", 0.1983, 0.1389, 0.6865], ["H", "8f", 0.2435, 0.0388, 0.1328], ["C", "4e", 0, 0.7395, 0.25], ["C", "8f", 0.0513, 0.441, 0.275], ["C", "8f", 0.0827, 0.374, 0.791], ["O", "4e", 0, 0.9056, 0.25], ["O", "8f", 0.1024, 0.3091, 0.2988], ["O", "8f", 0.1654, 0.3239, 0.8317], ["O", "8f", 0.1835, 0.0242, 0.6151]], "relaxed_in": "r²SCAN+rVV10", "starting_structure": "a measured one from the Crystallography Open Database"}, "values": {"static_permittivity": 6.23, "electronic_permittivity": 2.94, "ionic_permittivity": 3.29, "refractive_index": 1.71, "principal_refractive_indices": [1.505, 1.804, 1.817], "birefringence": 0.312, "reflectance_below_the_gap": 0.069, "electronic_polarisability_Å3_per_formula_unit": 16.2, "static_permittivity_tensor": [[8.65, 0, -0.28], [0, 5.81, 0], [-0.28, 0, 4.23]], "electronic_permittivity_tensor": [[3.24, 0, 0.14], [0, 3.3, 0], [0.14, 0, 2.28]], "born_charges_e": [{"site": "Li", "mean": 1.2, "tensor": [[0.94, -0.18, 0], [0.17, 1.69, 0.07], [0.01, -0.03, 0.97]]}, {"site": "H1", "mean": 0.65, "tensor": [[0.62, -0.58, -0.22], [-0.4, 0.87, 0.19], [-0.08, 0.1, 0.46]]}, {"site": "H2", "mean": 0.82, "tensor": [[1.61, 0.68, 0.21], [0.3, 0.49, 0.03], [0.2, 0.11, 0.38]]}, {"site": "C1", "mean": 0.93, "tensor": [[-0.85, 0, -0.23], [0, 3.51, 0], [-0.13, 0, 0.12]]}, {"site": "C2", "mean": 0.82, "tensor": [[0.41, -1.49, -0.04], [-1.57, 1.58, -0.31], [-0.02, -0.27, 0.46]]}, {"site": "C3", "mean": 0.81, "tensor": [[2.67, -1.05, 0.57], [-1.19, -0.56, -0.27], [0.41, -0.23, 0.31]]}, {"site": "O1", "mean": -1.53, "tensor": [[-0.55, 0, 0.03], [0, -3.46, 0], [-0.01, 0, -0.59]]}, {"site": "O2", "mean": -1.25, "tensor": [[-1.03, 0.97, -0.05], [0.88, -1.98, 0.19], [-0.07, 0.23, -0.75]]}, {"site": "O3", "mean": -1.47, "tensor": [[-2.94, 0.51, -0.41], [0.71, -0.82, 0.02], [-0.32, 0.01, -0.64]]}, {"site": "O4", "mean": -1.27, "tensor": [[-1.58, 0.65, 0.05], [0.34, -1.29, -0.09], [-0.05, 0.04, -0.95]]}], "infrared_active_frequencies_cm-1": [90, 113, 114, 120, 139, 153, 198, 204, 223, 233, 240, 270, 326, 344, 347, 385, 438, 439, 457, 466, 485, 490, 532, 539, 571, 588, 602, 643, 670, 728, 752, 798, 800, 874, 886, 933, 1128, 1129, 1243, 1262, 1527, 1536, 1598, 1642, 1654, 1669, 1744, 3233, 3250, 3542, 3554], "permittivity_that_each_adds": [0.66, 0.03, 0.17, 0.14, 0.0, 0.0, 0.0, 0.0, 0.08, 0.01, 0.28, 0.47, 0.01, 0.02, 0.02, 0.24, 0.01, 0.01, 0.15, 0.04, 0.04, 0.03, 0.0, 0.01, 0.03, 0.02, 0.09, 0.14, 0.13, 0.0, 0.06, 0.0, 0.0, 0.0, 0.01, 0.0, 0.0, 0.0, 0.0, 0.0, 0.18, 0.12, 0.0, 0.0, 0.01, 0.0, 0.0, 0.01, 0.05, 0.01, 0.01], "other_optical_frequencies_cm-1": [55, 59, 75, 94, 112, 118, 136, 149, 151, 197, 202, 208, 234, 254, 284, 328, 343, 368, 390, 425, 447, 452, 473, 477, 499, 523, 529, 571, 590, 628, 645, 669, 749, 772, 797, 807, 873, 885, 946, 1127, 1128, 1246, 1261, 1528, 1537, 1596, 1630, 1648, 1673, 1766, 3233, 3242, 3546, 3548], "highest_polar_longitudinal_frequency_cm-1": 3568}, "ground_state": {"method": "r²SCAN+rVV10", "program": "dft", "energy_above_hull_meV_per_atom": 177, "magnetic_order": "none"}, "notes_on_the_results": {"notes": ["Light that passes straight through the layers has indices of 1.509 and 1.817, which differ by 0.308.", "For a field straight across the layers the static permittivity is 8.18. Of the 3.29 that the ions add to the mean permittivity, 0.66 comes from the vibration at 90 cm⁻¹ (kinetic energy 75% O and 14% C), 0.47 from that at 270 cm⁻¹ (73% O and 11% C) and 0.28 from that at 240 cm⁻¹ (69% O and 20% C). The polar vibrations' mean frequency, weighted by what each adds and taken over inverse squares, is 163 cm⁻¹.", "The lowest optical vibration's kinetic energy is 77% O and 12% C, and the highest one's 94% H.", "The structure's symmetry forbids piezoelectricity."], "on_the_method": {"known_error": "In our tests against measurements, in r²SCAN, electronic permittivities of main-group and closed-shell compounds were typically 4% too high (65 crystals), and static ones under 20 were 4% off (85, mostly measured at room temperature), but no tested crystal was molecular or hydrogen-bonded."}}, "run_times": {"this_property": ["r²SCAN+rVV10 finite-difference Γ-point phonons with their ground state (36 atoms, 48 k-points): 5.4 min on 16 vCPUs (AMD EPYC).", "r²SCAN DFPT permittivity and Born charges with their ground state (36 atoms, 48 k-points, further k-points of its own for the field's response): 23 s on 16 vCPUs (AMD EPYC).", "Together these used 92 vCPU-minutes."]}}